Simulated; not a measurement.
{"formula": "C17H11ClO2", "space_group": "P2_1", "property": "Bader charges", "method": {"name": "r²SCAN+rVV10, with Bader's analysis of the density", "program": "our DFT code", "known_error": "In our tests on over 100 crystals, our DFT code's and VASP's mean charges of an element differed by 0.01 e in the median, and by about 0.3 e at most, in perchlorates, where our DFT code's match a calculation with all the electrons."}, "notes": ["Sites are numbered by element in the order of the structure's list, and are given only where an element's atoms differ by 0.05 e or more.", "A Bader charge is not an oxidation state: in a salt it's usually smaller, and in an alloy it also counts how the atoms share the space.", "Our own script averages the atoms' charges, and gives any maximum of the density on a bond between two like atoms of a non-metal or metalloid to those atoms.", "The remaining notes are on the crystal's structure and ground state.", "In a crystal of molecules, the gap in r²SCAN+rVV10 was typically 35 to 45% narrower than by G₀W₀ in our tests."], "values": {"mean_charges_e": {"C": 0.1, "H": 0.08, "O": -1.16, "Cl": -0.21}, "charges_of_unlike_sites_e": {"C1": -0.04, "C2": -0.05, "C3": -0.03, "C4": -0.04, "C5": -0.04, "C6": -0.04, "C7": 0.01, "C8": -0.04, "C9": -0.03, "C10": 0.42, "C11": -0.02, "C12": -0.01, "C13": 1.07, "C14": 0.41, "C15": 0.0, "C16": 0.0, "C17": 0.08, "H1": 0.07, "H2": 0.06, "H3": 0.06, "H4": 0.09, "H5": 0.05, "H6": 0.06, "H7": 0.09, "H8": 0.1, "H9": 0.07, "H10": 0.11, "H11": 0.14}, "mean_basin_volumes_Å3": {"C": 10.7, "H": 6.3, "O": 16.0, "Cl": 29.5}}, "structure": {"cell": {"a": 8.019, "b": 5.908, "c": 13.503, "beta": 89.76}, "sites": [["C", "2a", 0.027, 0, 0.0864], ["C", "2a", 0.0684, 0.0892, 0.8292], ["C", "2a", 0.0985, 0.6318, 0.1512], ["C", "2a", 0.1073, 0.337, 0.3953], ["C", "2a", 0.1395, 0.4614, 0.8912], ["C", "2a", 0.1464, 0.8364, 0.1086], ["C", "2a", 0.1473, 0.3463, 0.4954], ["C", "2a", 0.153, 0.1515, 0.3363], ["C", "2a", 0.188, 0.2552, 0.8489], ["C", "2a", 0.2349, 0.1637, 0.5321], ["C", "2a", 0.2393, 0.9683, 0.375], ["C", "2a", 0.281, 0.9737, 0.4755], ["C", "2a", 0.3654, 0.2198, 0.8245], ["C", "2a", 0.3685, 0.9331, 0.632], ["C", "2a", 0.367, 0.827, 0.542], ["C", "2a", 0.4277, -0.0182, 0.809], ["C", "2a", 0.4345, 0.8614, 0.725], ["H", "2a", 0.0644, 0.1583, 0.0523], ["H", "2a", 0.0398, 0.477, 0.3626], ["H", "2a", 0.1068, 0.9289, 0.7972], ["H", "2a", 0.112, 0.4882, 0.5417], ["H", "2a", 0.1196, 0.1502, 0.2587], ["H", "2a", 0.192, 0.5056, 0.1685], ["H", "2a", 0.2342, 0.587, 0.9071], ["H", "2a", 0.2771, 0.8686, 0.0937], ["H", "2a", 0.2746, 0.8265, 0.3284], ["H", "2a", 0.4199, 0.663, 0.5265], ["H", "2a", 0.4919, 0.6954, 0.7259], ["O", "2a", 0.289, 0.14, 0.6274], ["O", "2a", 0.4663, 0.3738, 0.8217], ["Cl", "2a", 0.5086, 0.8769, 0.9188]], "relaxed_in": "r²SCAN+rVV10", "starting_structure": "a measured one from the Crystallography Open Database"}, "ground_state": {"method": "r²SCAN+rVV10", "program": "our DFT code", "energy_above_hull_meV_per_atom": 255, "magnetic_order": "none"}, "notes_on_the_results": {"notes": ["The remaining notes are on the crystal's structure and ground state.", "Its volume ends 8% smaller than in the measured structure from which it began. The calculation leaves out thermal and zero-point expansion."]}, "run_times": {"this_property": ["Our DFT code, r²SCAN+rVV10 single point with Bader charges (62 atoms, 60 k-points): 49 s on 16 vCPUs (Intel Xeon)."]}}